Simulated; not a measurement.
{"formula": "Pd2B", "space_group": "Pnnm", "property": "electric field gradients and quadrupole couplings", "method": {"name": "r²SCAN", "program": "dft", "known_error": "In our tests on 74 crystals, 83 quadrupole couplings of various elements lay typically 10% from the measured ones, and within 25% four times in five, though small ones can be far off."}, "notes": ["The gradients are for atoms at rest. Vzz is the tensor's principal value of largest size. A coupling is the size of eQVzz/h, for the isotope's tabulated quadrupole moment Q (Stone, IAEA, INDC(NDS)-0833, 2021)."], "structure": {"cell": {"a": 4.685, "b": 5.16, "c": 3.148}, "sites": [["Pd", "4g", 0.2544, 0.344, 0], ["B", "2a", 0, 0, 0]], "relaxed_in": "r²SCAN", "starting_structure": "a measured one from the Crystallography Open Database"}, "values": {"sites": {"Pd": {"Vzz_1e21_V_per_m2": null}, "B": {"Vzz_1e21_V_per_m2": -0.35, "asymmetry": 0.68, "Vzz_axis": "along c", "isotope": "11B", "quadrupole_coupling_size_MHz": 0.341, "highest_NQR_line_MHz": 0.183}}}, "ground_state": {"method": "r²SCAN", "program": "dft", "energy_above_hull_meV_per_atom": 0, "magnetic_order": "none"}, "notes_on_the_results": {"notes": ["In 10²¹ V/m², Vzz comes out as +5.63 (asymmetry 0.52) at Pd. That isn't given as a value, since it's what is left of large parts that cancel, on which our codes have disagreed.", "By Löwdin's projections, B's p orbital along the axis of Vzz holds 0.86 electrons, and the two across it 0.82 each on average. These counts move charge from anions to cations, so they compare only between sites with like neighbours, and to about 0.03 electron. So small an imbalance says little about the gradient."]}, "run_times": {"this_property": ["r²SCAN single point with electric field gradients (6 atoms, 5,148 k-points): 9 s on 16 vCPUs (AMD EPYC).", "r²SCAN single point with electric field gradients (6 atoms, 2,420 k-points): 31 s on 4 vCPUs (Intel Xeon).", "r²SCAN single point (6 atoms, 1,152 k-points): 18 s on 4 vCPUs (Intel Xeon).", "Together these used 5.7 vCPU-minutes."]}}